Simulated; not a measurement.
{"formula": "SrPd4Zn8", "space_group": "I4/mmm", "property": "optical response and colour of a metal", "method": {"name": "r²SCAN", "program": "dft", "known_error": "In our tests on 21 metals, its reflectance near 633 nm missed the measured one by 4 percentage points in the median, but by 19 to 28 in copper, TiN and AuAl₂, and in an earlier test by 38 in VN."}, "notes": ["The spectrum is that of independent particles, without local fields or spin–orbit coupling. The free electrons' damping isn't calculated, but taken as 0.1 eV. The transitions between bands are smeared by 0.1 eV, and their lifetimes, which would smooth peaks and dips, are left out.", "A reflectance is a flat surface's at normal incidence, and the colour is that of its mirror reflection in daylight. They and ε are means over polarisations. The film is free-standing and has that mean ε, and the sunlight is AM1.5G. The sphere is far smaller than the wavelength, and a value for a range is a mean over photon energy. The dip is the lowest clear local minimum from 390 to 750 nm, and its place is only rough.", "The lowest plasmon is taken as the first energy at which ε₁ rises through zero with an ε₂ under 2, or under 5 if that zero is sharp. The strongest peak of energy loss can lie far higher. Over 8 eV ε₁ often grazes zero, so the plasmon can be many eV wide, and another zero could have counted. Its energy hasn't been tested against measurement."], "values": {"unscreened_plasma_energy_of_free_electrons_eV": 6.01, "least_unscreened_plasma_energy_over_polarisations_eV": 4.14, "polarisation_of_plasmon_and_onset": "across c", "lowest_plasmon_eV": 10.98, "interband_onset_eV": null, "reflectance_percent": {"450 nm": 55, "550 nm": 67, "633 nm": 72, "650 nm": 73}, "permittivity_at_633_nm": {"ε1": -12, "ε2": 9.2}, "dip_in_reflectance": {"wavelength_nm": 390, "reflectance_percent": 47}, "interband_ε2": {"0.5 eV": 82, "0.75 eV": 42, "1 eV": 28, "1.25 eV": 20, "1.5 eV": 12, "2 eV": 8.5, "3 eV": 8.1, "5 eV": 4.6}, "plasmonic_quality_−ε1/ε2_at_633_nm": 1.3, "colour_CIELAB": {"L*": 85, "a*": 0, "b*": 10, "C*": 10}, "sunlight_absorbed_by_an_opaque_piece_percent": 27, "daylight_through_a_10_nm_film_percent": 41, "width_of_hyperbolic_range_eV": 0.0, "absorption_of_a_small_sphere_in_water_um2_per_um3": {"400 to 700 nm": 25, "700 to 1350 nm": 3.4}, "mean_interband_ε2_from_800_to_2500_nm": 32}, "structure": {"cell": {"a": 8.784, "c": 5.458}, "sites": [["Sr", "2a", 0, 0, 0], ["Pd", "8f", 0.25, 0.25, 0.25], ["Zn", "8i", 0.3501, 0, 0], ["Zn", "8j", 0.2718, 0.5, 0]], "relaxed_in": "r²SCAN", "starting_structure": "a calculated one from the Alexandria database"}, "ground_state": {"method": "r²SCAN", "program": "dft", "energy_above_hull_meV_per_atom": 52, "magnetic_order": "none"}, "notes_on_the_results": {"notes": ["The free electrons' plasma energy is 6.01 eV (6.8 across c and 4.1 along c). The plasmon is given for light polarised across c, where the crystal conducts best. That polarisation's ε₁ first rises through zero at 7.16 eV, but with an ε₂ of 3.2 that is too damped to count as a plasmon. With such a loss a zero counts only if its width is under a fifth of its energy, and this one's width is more than that energy. The lowest zero that is sharp, or has little loss, is the plasmon at 10.98 eV.", "Up to 8 eV, the mean ε₂ of the transitions between bands has a local peak of 9.5 at 3.4 eV. For light polarised across c, the ε₂ of the transitions between bands is already over 1 at 0.3 eV, the lowest energy that is looked at, so no onset is given. A clear window, in which it stays under 1 just above the plasmon, is looked for only where the plasmon lies under 5 eV.", "At 633 nm, by axis, ε is −17 + 7.9i across c and −2.3 + 12i along c. Depending on the polarisation, it reflects 83% across c and 49% along c, a contrast of 33 points by the unrounded values.", "The absorption of a small sphere of it in water has no strong, clear peak between 0.5 and 5 eV, but rises to 97 μm² per μm³ by 5 eV. The sphere's plasmon needs ε₁ near −3.5 and a small ε₂.", "From 2.24 eV to 2.81 eV, ε₁ is negative for one polarisation and positive for another, and that is the widest of several such stretches. But to count as hyperbolic it has to be larger in size than ε₂ in both, and no such range is 0.05 eV wide. Within that stretch it comes nearest at 2.60 eV, where ε is −6.7 + 5.6i across c and 1.7 + 13i along c."]}, "run_times": {"this_property": ["r²SCAN single point with independent-particle optics (13 atoms, 320 k-points, 80-point k-mesh for the optics, 180 bands, k·p interpolation between the k-points): 1.8 min on 4 vCPUs (AMD EPYC)."]}}